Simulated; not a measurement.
{"formula": "Pd3Zn4", "space_group": "R-3m", "property": "plasma frequency and Fermi velocity", "method": {"name": "r²SCAN", "program": "The DFT code and BoltzTraP2 26.3.1", "known_error": "In our tests on 28 metals, its plasma frequencies missed the measured ones by 13% in the median and were mostly too high, most of all in the magnets Fe and FeSn, at 1.7 and 2.6 times the measured."}, "notes": ["BoltzTraP2 interpolated the bands from 512 irreducible k-points. The sums over the Fermi surface are at 300 K, without spin–orbit coupling. The plasma frequency is Drude's, unscreened. All electrons are taken to have one mean free path λ, which isn't calculated. Correlations that make electrons heavier are left out."], "values": {"plasma_frequency_eV": 6.7, "rms_fermi_velocity_1e5_m_per_s": 8.22, "resistivity_times_mean_free_path_1e-16_ohm_m2": 9.51, "lowest_plasma_frequency_eV": 6.48, "highest_plasma_frequency_eV": 6.81, "resistivity_times_mean_free_path_along_best_axis_1e-16_ohm_m2": 9.23, "resistivity_times_mean_free_path_along_worst_axis_1e-16_ohm_m2": 10.1}, "structure": {"cell": {"a": 4.258, "c": 20.289}, "sites": [["Pd", "3a", 0, 0, 0], ["Pd", "6c", 0, 0, 0.2537], ["Zn", "6c", 0, 0, 0.1294], ["Zn", "6c", 0, 0, 0.3842]], "relaxed_in": "r²SCAN", "starting_structure": "a calculated one from the Alexandria database"}, "ground_state": {"method": "r²SCAN", "program": "dft", "energy_above_hull_meV_per_atom": 88, "magnetic_order": "none"}, "notes_on_the_results": {"notes": ["The plasma frequency is 6.81 eV in the ab plane and 6.48 along c, with a root mean square of 6.70. On their own k-mesh, these sums have 0.39 states per eV and atom at the Fermi level.", "The resistivity times λ is 9.23 × 10⁻¹⁶ Ω m² in the ab plane and 10.1 along c, with a harmonic mean of 9.51.", "The remaining notes are on the crystal's structure and ground state.", "Another structure of this formula, one from Alexandria in space group Immm, lies 73 meV per atom below the crystal."]}, "run_times": {"this_property": ["r²SCAN single point with band energies, 2 runs (7 atoms, 500 k-points): 14 s (bands at 98 k-points) and 15 s (bands at 213 k-points) on 4 vCPUs (Intel Xeon).", "r²SCAN single point with band energies, 3 runs (7 atoms, 500 k-points): from 8 s (bands at 320 k-points) to 14 s (bands at 512 k-points) on 16 vCPUs (Intel Xeon), summing to 34 s.", "BoltzTraP2, band interpolation and Boltzmann transport, 3 runs (7 atoms, 4 bands): from 10 s (98 irreducible k-points) to 13 s (512 irreducible k-points) on 4 vCPUs (AMD EPYC), summing to 33 s.", "Together these used 13 vCPU-minutes."]}}